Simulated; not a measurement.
{"formula": "La3GaSi", "space_group": "P2_1/m", "property": "relaxed structure and formation energy", "method": {"name": "r²SCAN", "program": "dft", "known_error": "On alloys and other crystals with few anions or none in our tests, it missed measured formation enthalpies by 0.05 eV per atom and volumes by 1.5% on average. Its competing phases and elements may have used any of our builds. Put on one zero, their energies agreed within 0.13 meV per atom in nine of ten, but about one magnetic run in fifty ended in another state."}, "notes": ["The hull is built from a list of measured and predicted phases of these elements, in the same method. Most of those were relaxed by a learned potential and then loosely by DFT, which in a few left the potential's cell as it was.", "The states at the Fermi level are averaged over about 0.1 eV.", "A label such as La1 counts that element's sites, in the structure's order.", "The formation energy is relative to double hcp La, α-Ga and diamond Si.", "Our list of phases has no other structure of this formula, so none was compared."], "values": {"formation_energy_eV_per_atom": -0.605, "energy_above_hull_meV_per_atom": 47, "cohesive_energy_eV_per_atom": 4.47, "band_gap_eV": 0.0, "states_at_fermi_level_per_eV_per_atom": 0.54, "unenhanced_sommerfeld_coefficient_mJ_per_K2_per_mol_of_atoms": 1.27, "density_g_per_cm3": 6.08, "volume_Å3_per_atom": 28.11, "magnetic_order": "none", "dimensions_of_bonding": 3, "is_polar": false, "nearest_neighbours_Å": {"Ga–Si": 2.58, "La–Si": 3.2}, "neighbours": {"La1": "3 Si (2 at 3.21 and 1 at 3.29 Å), 3 Ga (2 at 3.22 and 1 at 3.40 Å) and 5 La at 3.28 to 3.72 Å", "La2": "3 Si (2 at 3.23 and 1 at 3.27 Å), 3 Ga (2 at 3.27 and 1 at 3.35 Å) and 7 La at 3.55 to 4.13 Å", "La3": "2 Si at 3.20 Å, 2 Ga at 3.22 Å and 8 La (2 at 3.28 and 6 at 3.69 to 4.08 Å)", "Ga": "1 Si at 2.58 Å and 8 La at 3.22 to 3.40 Å", "Si": "1 Ga at 2.58 Å and 8 La at 3.20 to 3.29 Å"}, "lowest_mixture_of_other_formulas": [{"formula": "La5Ga3", "space_group": "P4/ncc", "share_of_atoms": 0.533, "formation_energy_eV_per_atom": -0.557, "structure_is_from": "the Materials Project"}, {"formula": "La4Si3", "space_group": "I-43d", "share_of_atoms": 0.467, "formation_energy_eV_per_atom": -0.762, "structure_is_by_analogy": true}], "energy_above_that_mixture_meV_per_atom": 47}, "structure": {"cell": {"a": 6.839, "b": 4.751, "c": 8.653, "beta": 90.49}, "sites": [["La", "2e", 0.2438, 0.25, 0.0481], ["La", "2e", 0.2412, 0.25, 0.4581], ["La", "2e", 0.7478, 0.25, 0.2127], ["Ga", "2e", 0.5653, 0.25, 0.7505], ["Si", "2e", 0.942, 0.25, 0.7505]], "relaxed_in": "r²SCAN", "before_relaxation": {"source": "a calculated one from the Alexandria database", "space_group": "P2_1/m", "cell": {"a": 6.799, "b": 4.716, "c": 8.84, "beta": 90.51}, "sites": [["La", "2e", 0.2384, 0.25, 0.0504], ["La", "2e", 0.2399, 0.25, 0.4559], ["La", "2e", 0.7475, 0.25, 0.222], ["Ga", "2e", 0.5643, 0.25, 0.7494], ["Si", "2e", 0.9475, 0.25, 0.7475]]}}, "notes_on_the_results": {"notes": ["DFT reaches this structure both by itself and after a learned potential has taken the relaxation's first steps. No distortion of lower symmetry was looked for, except any that an order of spins or orbitals brings, so the crystal may be unstable against one.", "No lower state came from starting with parallel or opposed spins."]}, "run_times": {"relaxation_and_ground_state": ["The learned potential PET-MAD, first guess at the structure, which DFT may not use (10 atoms): 11 s on 4 vCPUs (Intel Xeon).", "r²SCAN single point, 5 runs (10 atoms): from 17 s (120 k-points, light settings) to 51 s (36 k-points, spin-polarised) on 4 vCPUs, summing to 2.4 min.", "r²SCAN single point, 9 runs: from 10 s (10 atoms, 120 k-points, spin-polarised, light settings) to 38 s (20 atoms, 70 k-points, spin-polarised, light settings) on 16 vCPUs (AMD EPYC), summing to 2.7 min.", "r²SCAN relaxation, 2 runs (10 atoms): 7 s (48 k-points, 4 steps) and 25 s (144 k-points, 10 steps) on 16 vCPUs (AMD EPYC).", "r²SCAN single point with band energies (10 atoms, 144 k-points, bands at 234 k-points): 18 s on 16 vCPUs (AMD EPYC).", "Together these used 66 vCPU-minutes."]}}